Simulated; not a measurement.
{"formula": "MgSe", "space_group": "P6_3mc", "property": "Seebeck coefficient against doping and temperature", "of": {"carriers": "electrons"}, "method": {"name": "Boltzmann equation at a constant relaxation time, on HSE06's bands with spin–orbit coupling, as our own script fitted them to its levels and r²SCAN's", "program": "The DFT code and BoltzTraP2 26.3.1", "known_error": "In our only tests with gaps over 1 eV in r²SCAN, on three oxides and TiCoSb, whose gaps reach 2.2 eV, it fell short of all 14 measured coefficients, typically by a third."}, "notes": ["BoltzTraP2 interpolated the bands from 74 k-points that symmetry leaves distinct, and misses further points near the edges by about 1 meV.", "Each mass is that of one parabolic band with as many electrons and the same conductivity or Seebeck coefficient.", "The values without an axis are for grains of all orientations side by side.", "While one sign of carrier conducts, the coefficient depends on how the relaxation time changes with energy, and not on its length. The second set of values has scattering in proportion to the density of states, which in doped crystals missed measurements by more, nearly always falling short, and sometimes had the wrong sign.", "The highest power factor is sought among the dopings of 10¹⁷ to 10²¹ per cm³ that give the coefficient the carriers' own sign, and leave the Fermi level within 0.5 eV of the gap.", "Doping only moves the Fermi level in the static crystal's bands, which is crude at 10²¹ per cm³. Phonon drag and polarons are left out, and whether the crystal can be so doped or so heated isn't calculated.", "The remaining notes are on the crystal's structure and ground state.", "A real form can lie above another if it is made at high pressure or temperature. DFT can also misrank two forms, as r²SCAN puts rutile above anatase, and hcp Co above bcc.", "The gap in r²SCAN+rVV10 is typically 20 to 30% too narrow, by our tests."], "caution": "Some of these results are doubtful; see the notes after them.", "values": {"net_doping_per_cm3": [1e+18, 1e+19, 1e+20, 1e+21], "seebeck_coefficient_microvolt_per_K": {"300 K": [-294, -120, -31, null], "600 K": [-383, -195, -61, null], "900 K": [-437, -244, -89, null]}, "seebeck_coefficient_with_scattering_by_density_of_states_microvolt_per_K": {"300 K": [-245, -85, -15, null], "600 K": [-333, -150, -32, null], "900 K": [-384, -194, -50, null]}, "seebeck_coefficient_by_axis_microvolt_per_K": {"a": {"300 K": [-294, -120, -31, null], "600 K": [-383, -195, -61, null], "900 K": [-437, -244, -89, null]}, "c": {"300 K": [-294, -120, -31, null], "600 K": [-383, -195, -61, null], "900 K": [-437, -244, -89, null]}}, "conductivity_over_relaxation_time_1e18_per_ohm_m_s": {"300 K": [0.13, 1.3, 11, null], "600 K": [0.13, 1.2, 11, null], "900 K": [0.12, 1.2, 11, null]}, "conductivity_over_relaxation_time_by_axis_1e18_per_ohm_m_s": {"a": {"300 K": [0.13, 1.3, 11, null], "600 K": [0.12, 1.2, 11, null], "900 K": [0.12, 1.2, 11, null]}, "c": {"300 K": [0.14, 1.3, 12, null], "600 K": [0.13, 1.3, 11, null], "900 K": [0.13, 1.2, 11, null]}}, "fermi_level_above_the_conduction_band_bottom_eV": {"300 K": [-0.02, 0.07, 0.34, null], "600 K": [-0.1, 0.04, 0.33, null], "900 K": [-0.2, 0.0, 0.32, null]}, "conductivity_mass_in_electron_masses": {"300 K": [0.21, 0.22, 0.25, null], "600 K": [0.22, 0.23, 0.26, null], "900 K": [0.23, 0.24, 0.26, null]}, "seebeck_mass_in_electron_masses": {"300 K": [0.21, 0.21, 0.22, null], "600 K": [0.21, 0.21, 0.22, null], "900 K": [0.21, 0.22, 0.23, null]}, "highest_power_factor_over_relaxation_time_1e10_W_per_m_K2_s": {"300 K": 1.9, "600 K": 5.2, "900 K": 9.2}, "doping_at_that_power_factor_per_cm3": {"300 K": 9e+18, "600 K": 2e+19, "900 K": 4e+19}, "seebeck_coefficient_at_that_power_factor_microvolt_per_K": {"300 K": -130, "600 K": -135, "900 K": -137}, "gap_of_these_bands_eV": 3.57}, "structure": {"cell": {"a": 4.208, "c": 6.791}, "sites": [["Mg", "2b", "1/3", "2/3", 0], ["Se", "2b", "1/3", "2/3", 0.3787]], "relaxed_in": "r²SCAN+rVV10", "starting_structure": "a calculated one from the Materials Project"}, "ground_state": {"method": "r²SCAN+rVV10", "program": "dft", "energy_above_hull_meV_per_atom": 19, "magnetic_order": "none"}, "notes_on_the_results": {"notes": ["The bands are r²SCAN's, corrected by a fit to HSE06's own levels at 56 k-points. Near the edges the fit misses a point that is left out of it by about 1 meV, on average.", "The bands have a gap of 3.57 eV, against a gap of 3.30 eV in r²SCAN with spin–orbit coupling.", "Within 0.3 eV of their bottom, the conduction bands have minima at Γ (one valley).", "A null Seebeck coefficient at one doping is where the Fermi level would lie over 0.5 eV beyond the gap, which wasn't calculated.", "The remaining notes are on the crystal's structure and ground state.", "The crystal lies 19 meV per atom above another structure of this formula, a measured one (COD 9008673) in space group Fm-3m."]}, "run_times": {"this_property": ["r²SCAN single point, 2 runs (4 atoms): 3 s (144 k-points) and 4 s (486 k-points) on 4 vCPUs (AMD EPYC).", "r²SCAN single point with band energies, 2 runs (4 atoms, 144 k-points): 2 s (bands at 3 k-points) and 5 s (bands at 64 k-points) on 4 vCPUs (AMD EPYC).", "r²SCAN+SOC single point with band energies, 4 runs (4 atoms, 144 k-points): from 10 s (bands at 13 k-points) to 19 s (bands at 48 k-points) on 4 vCPUs (AMD EPYC), summing to 56 s.", "Gaussian-process model of a hybrid's correction to the bands, 3 runs: 1 to 2 s each on 4 vCPUs (AMD EPYC), summing to 4 s.", "HSE06+SOC single point with band energies, 2 runs (4 atoms, 75 k-points, light settings): 2.6 min (bands at 20 k-points) and 3.2 min (bands at 26 k-points) on 16 vCPUs (AMD EPYC).", "BoltzTraP2, band interpolation and Boltzmann transport (4 atoms, 12 bands, 74 irreducible k-points): 8 s on 4 vCPUs (AMD EPYC).", "BoltzTraP2, band interpolation and search for valleys (4 atoms, 12 bands, 74 irreducible k-points): 4 s on 4 vCPUs (AMD EPYC).", "Together these used 99 vCPU-minutes."]}}